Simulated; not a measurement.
{"material": "amorphous Nb₀.₇Ga₀.₃O₂.₂ on GaN", "family": "amorphous insulators on GaN and silicon carbide", "design": {"channel": "GaN", "host": "Nb", "guest": "Ga", "share": 0.3, "nitrogen": 0}, "what": "one periodic stack of amorphous Nb₀.₇Ga₀.₃O₂.₂ and GaN(0001), with two interfaces", "formula": "Ga130Nb24H18N120O84", "method": "Quenched from the melt with the learned potential PET-MAD, and partly relaxed in r²SCAN with the channel's inner planes held. The barriers use this stack's line-up, HSE06 edges for the channel, and dielectric-dependent PBE0 edges for the vibrating glass. The channel is two mirrored halves, whose backs are capped with hydrogen and face each other across a gap.", "check_against_measurements": {"summary": "Barriers for holes were compared with 18 photoemission values from three groups, mostly of simple oxides on GaN. A change of insulator within one group's values was 0.63 eV off, against 1.03 eV for predicting no change, but among the metal oxides alone it was hardly better than predicting no change. Barriers for electrons failed the same check (1.6 eV off, no better than no change), and oxynitrides, the interface's own dipole and the other properties are unchecked.", "properties": {"barrier for holes": {"bar": "missed, with an error in a change of 0.63 eV, where 0.5 was allowed and predicting no change gives 1.03", "least_change_taken_as_resolved": "0.65 eV"}}, "failed": {"barrier for electrons": "an error in a change of 1.63 eV, against a bar of 0.50 and 1.60 for predicting no change"}}, "known_limit": "Against 12 measured cases on GaN and SiC, ten of this method's conduction edges were within about 0.8 eV, as often high as low. MgO's was about 3 eV too low, and that of an oxide of Al and Ti 1.5 eV too high. So a change in the barrier for electrons between insulators was no better than predicting none.", "caveats": ["By our own rule, a cell is partly crystallised if its cations' strongest Bragg peak is over half a perfect crystal's. Glassy ones have 0.15 to 0.4 of it, and some lie between.", "The hybrid's gaps of these glasses can miss those of real films by about 2 eV either way. Silica's is 9.9 eV against a measured 8.9 (Afanas'ev and Stesmans, 2000), and MgO's barriers on GaN are 2.3 eV for holes and 0.1 for electrons, against a measured 1.2 and 2.8 (Supardan and colleagues, 2019)."], "quench_ps": 13.8, "partly_crystallised": false, "strongest_bragg_peak_of_the_cations": 0.259, "barriers_ev": {"electrons": 1.701, "holes": 0.814}, "r2scan_gap_at_one_k_point_ev": 1.787, "largest_force_left_ev_angstrom": 0.058, "structure_from_learned_potential": {"lattice_angstrom": [[9.567, 5.524, 0.0], [-9.567, 5.524, 0.0], [0.0, 0.0, 50.562]], "sites_fractional": [["Ga", 0.0028, 0.5065, 0.5552], ["Ga", 0.1579, 0.8371, 0.5523], ["Ga", 0.9973, 0.0009, 0.5543], ["Ga", 0.1653, 0.3361, 0.5546], ["Ga", 0.3346, 0.6651, 0.5536], ["Ga", 0.3295, 0.1686, 0.5576], ["Ga", 0.4991, 0.4995, 0.5545], ["Ga", 0.6617, 0.835, 0.5507], ["Ga", 0.4862, 0.9917, 0.5565], ["Ga", 0.6684, 0.3371, 0.556], ["Ga", 0.8273, 0.6693, 0.5539], ["Ga", 0.8294, 0.1641, 0.5578], ["N", 0.1693, 0.6725, 0.542], ["N", 0.3278, 0.0045, 0.5425], ["N", 0.1653, 0.1682, 0.5427], ["N", 0.3341, 0.5001, 0.5414], ["N", 0.4942, 0.8345, 0.5407], ["N", 0.4984, 0.3315, 0.5433], ["N", 0.6612, 0.6656, 0.5408], ["N", 0.8314, 0.0018, 0.5419], ["N", 0.6596, 0.1629, 0.5449], ["N", 0.8329, 0.5034, 0.5424], ["N", 0.9922, 0.8338, 0.5407], ["N", 0.9954, 0.3341, 0.5433], ["Ga", 0.167, 0.6671, 0.5034], ["Ga", 0.3335, 0.0017, 0.5039], ["Ga", 0.1675, 0.167, 0.504], ["Ga", 0.3338, 0.5, 0.5032], ["Ga", 0.4984, 0.8338, 0.5028], ["Ga", 0.4996, 0.3324, 0.5043], ["Ga", 0.6658, 0.6657, 0.5028], ["Ga", 0.8341, 0.0014, 0.5034], ["Ga", 0.6658, 0.1658, 0.505], ["Ga", 0.8333, 0.5002, 0.5038], ["Ga", 0.9987, 0.8334, 0.5027], ["Ga", 0.999, 0.333, 0.5043], ["N", 0.0, 0.5, 0.4909], ["N", 0.1667, 0.8333, 0.4909], ["N", 0.0, 0.0, 0.4909], ["N", 0.1667, 0.3333, 0.4909], ["N", 0.3333, 0.6667, 0.4909], ["N", 0.3333, 0.1667, 0.4909], ["N", 0.5, 0.5, 0.4909], ["N", 0.6667, 0.8333, 0.4909], ["N", 0.5, 0.0, 0.4909], ["N", 0.6667, 0.3333, 0.4909], ["N", 0.8333, 0.6667, 0.4909], ["N", 0.8333, 0.1667, 0.4909], ["Ga", 0.0, 0.5, 0.4522], ["Ga", 0.1667, 0.8333, 0.4522], ["Ga", 0.0, 0.0, 0.4522], ["Ga", 0.1667, 0.3333, 0.4522], ["Ga", 0.3333, 0.6667, 0.4522], ["Ga", 0.3333, 0.1667, 0.4522], ["Ga", 0.5, 0.5, 0.4522], ["Ga", 0.6667, 0.8333, 0.4522], ["Ga", 0.5, 0.0, 0.4522], ["Ga", 0.6667, 0.3333, 0.4522], ["Ga", 0.8333, 0.6667, 0.4522], ["Ga", 0.8333, 0.1667, 0.4522], ["N", 0.1667, 0.6667, 0.4395], ["N", 0.3333, 1.0, 0.4395], ["N", 0.1667, 0.1667, 0.4395], ["N", 0.3333, 0.5, 0.4395], ["N", 0.5, 0.8333, 0.4395], ["N", 0.5, 0.3333, 0.4395], ["N", 0.6667, 0.6667, 0.4395], ["N", 0.8333, 1.0, 0.4395], ["N", 0.6667, 0.1667, 0.4395], ["N", 0.8333, 0.5, 0.4395], ["N", 0.0, 0.8333, 0.4395], ["N", 1.0, 0.3333, 0.4395], ["Ga", 0.1667, 0.6667, 0.4008], ["Ga", 0.3333, 1.0, 0.4008], ["Ga", 0.1667, 0.1667, 0.4008], ["Ga", 0.3333, 0.5, 0.4008], ["Ga", 0.5, 0.8333, 0.4008], ["Ga", 0.5, 0.3333, 0.4008], ["Ga", 0.6667, 0.6667, 0.4008], ["Ga", 0.8333, 1.0, 0.4008], ["Ga", 0.6667, 0.1667, 0.4008], ["Ga", 0.8333, 0.5, 0.4008], ["Ga", 0.0, 0.8333, 0.4008], ["Ga", 1.0, 0.3333, 0.4008], ["N", 0.0, 0.5, 0.3882], ["N", 0.1667, 0.8333, 0.3882], ["N", 0.0, 0.0, 0.3882], ["N", 0.1667, 0.3333, 0.3882], ["N", 0.3333, 0.6667, 0.3882], ["N", 0.3333, 0.1667, 0.3882], ["N", 0.5, 0.5, 0.3882], ["N", 0.6667, 0.8333, 0.3882], ["N", 0.5, 0.0, 0.3882], ["N", 0.6667, 0.3333, 0.3882], ["N", 0.8333, 0.6667, 0.3882], ["N", 0.8333, 0.1667, 0.3882], ["Ga", 0.0, 0.5, 0.3494], ["Ga", 0.1667, 0.8333, 0.3494], ["Ga", 0.0, 0.0, 0.3494], ["Ga", 0.1667, 0.3333, 0.3494], ["Ga", 0.3333, 0.6667, 0.3494], ["Ga", 0.3333, 0.1667, 0.3494], ["Ga", 0.5, 0.5, 0.3494], ["Ga", 0.6667, 0.8333, 0.3494], ["Ga", 0.5, 0.0, 0.3494], ["Ga", 0.6667, 0.3333, 0.3494], ["Ga", 0.8333, 0.6667, 0.3494], ["Ga", 0.8333, 0.1667, 0.3494], ["N", 0.1667, 0.6667, 0.3368], ["N", 0.3333, 1.0, 0.3368], ["N", 0.1667, 0.1667, 0.3368], ["N", 0.3333, 0.5, 0.3368], ["N", 0.5, 0.8333, 0.3368], ["N", 0.5, 0.3333, 0.3368], ["N", 0.6667, 0.6667, 0.3368], ["N", 0.8333, 1.0, 0.3368], ["N", 0.6667, 0.1667, 0.3368], ["N", 0.8333, 0.5, 0.3368], ["N", 0.0, 0.8333, 0.3368], ["N", 1.0, 0.3333, 0.3368], ["H", 0.3333, 1.0, 0.3166], ["H", 0.1667, 0.1667, 0.3166], ["H", 0.3333, 0.5, 0.3166], ["H", 0.5, 0.8333, 0.3166], ["H", 0.6667, 0.6667, 0.3166], ["H", 0.6667, 0.1667, 0.3166], ["H", 0.8333, 0.5, 0.3166], ["H", 0.0, 0.8333, 0.3166], ["H", 1.0, 0.3333, 0.3166], ["Ga", 0.9991, 0.4981, 0.0007], ["Ga", 0.1629, 0.8287, 0.0022], ["Ga", 0.0001, 0.9989, 0.0019], ["Ga", 0.1673, 0.3322, 0.9993], ["Ga", 0.3335, 0.669, 0.0016], ["Ga", 0.3348, 0.1689, 0.9975], ["Ga", 0.501, 0.5013, 0.0005], ["Ga", 0.6672, 0.8355, 0.0019], ["Ga", 0.5025, 0.0005, 0.9995], ["Ga", 0.6662, 0.3319, 0.9993], ["Ga", 0.8329, 0.6646, 0.0004], ["Ga", 0.8353, 0.1671, 0.0003], ["N", 0.1644, 0.6628, 0.0138], ["N", 0.3331, 0.9999, 0.0108], ["N", 0.1691, 0.165, 0.0124], ["N", 0.3346, 0.5016, 0.0122], ["N", 0.5006, 0.8356, 0.0136], ["N", 0.4999, 0.3328, 0.0123], ["N", 0.6681, 0.6687, 0.0126], ["N", 0.8351, 0.0021, 0.0133], ["N", 0.6674, 0.1669, 0.0124], ["N", 0.8318, 0.4975, 0.0129], ["N", 0.9973, 0.8308, 0.0136], ["N", 0.0009, 0.3327, 0.0125], ["Ga", 0.1661, 0.6655, 0.052], ["Ga", 0.334, 0.001, 0.0506], ["Ga", 0.168, 0.1669, 0.051], ["Ga", 0.3335, 0.5, 0.0512], ["Ga", 0.5001, 0.8341, 0.0518], ["Ga", 0.5, 0.3328, 0.0509], ["Ga", 0.667, 0.6668, 0.0514], ["Ga", 0.8338, 0.0009, 0.0518], ["Ga", 0.6669, 0.167, 0.0511], ["Ga", 0.8329, 0.4993, 0.0513], ["Ga", 0.9992, 0.8326, 0.0519], ["Ga", 0.0004, 0.3332, 0.0512], ["N", 0.0, 0.5, 0.064], ["N", 0.1667, 0.8333, 0.064], ["N", 0.0, 0.0, 0.064], ["N", 0.1667, 0.3333, 0.064], ["N", 0.3333, 0.6667, 0.064], ["N", 0.3333, 0.1667, 0.064], ["N", 0.5, 0.5, 0.064], ["N", 0.6667, 0.8333, 0.064], ["N", 0.5, 0.0, 0.064], ["N", 0.6667, 0.3333, 0.064], ["N", 0.8333, 0.6667, 0.064], ["N", 0.8333, 0.1667, 0.064], ["Ga", 0.0, 0.5, 0.1027], ["Ga", 0.1667, 0.8333, 0.1027], ["Ga", 0.0, 0.0, 0.1027], ["Ga", 0.1667, 0.3333, 0.1027], ["Ga", 0.3333, 0.6667, 0.1027], ["Ga", 0.3333, 0.1667, 0.1027], ["Ga", 0.5, 0.5, 0.1027], ["Ga", 0.6667, 0.8333, 0.1027], ["Ga", 0.5, 0.0, 0.1027], ["Ga", 0.6667, 0.3333, 0.1027], ["Ga", 0.8333, 0.6667, 0.1027], ["Ga", 0.8333, 0.1667, 0.1027], ["N", 0.1667, 0.6667, 0.1154], ["N", 0.3333, 1.0, 0.1154], ["N", 0.1667, 0.1667, 0.1154], ["N", 0.3333, 0.5, 0.1154], ["N", 0.5, 0.8333, 0.1154], ["N", 0.5, 0.3333, 0.1154], ["N", 0.6667, 0.6667, 0.1154], ["N", 0.8333, 1.0, 0.1154], ["N", 0.6667, 0.1667, 0.1154], ["N", 0.8333, 0.5, 0.1154], ["N", 0.0, 0.8333, 0.1154], ["N", 1.0, 0.3333, 0.1154], ["Ga", 0.1667, 0.6667, 0.1541], ["Ga", 0.3333, 1.0, 0.1541], ["Ga", 0.1667, 0.1667, 0.1541], ["Ga", 0.3333, 0.5, 0.1541], ["Ga", 0.5, 0.8333, 0.1541], ["Ga", 0.5, 0.3333, 0.1541], ["Ga", 0.6667, 0.6667, 0.1541], ["Ga", 0.8333, 1.0, 0.1541], ["Ga", 0.6667, 0.1667, 0.1541], ["Ga", 0.8333, 0.5, 0.1541], ["Ga", 0.0, 0.8333, 0.1541], ["Ga", 1.0, 0.3333, 0.1541], ["N", 0.0, 0.5, 0.1668], ["N", 0.1667, 0.8333, 0.1668], ["N", 0.0, 0.0, 0.1668], ["N", 0.1667, 0.3333, 0.1668], ["N", 0.3333, 0.6667, 0.1668], ["N", 0.3333, 0.1667, 0.1668], ["N", 0.5, 0.5, 0.1668], ["N", 0.6667, 0.8333, 0.1668], ["N", 0.5, 0.0, 0.1668], ["N", 0.6667, 0.3333, 0.1668], ["N", 0.8333, 0.6667, 0.1668], ["N", 0.8333, 0.1667, 0.1668], ["Ga", 0.0, 0.5, 0.2055], ["Ga", 0.1667, 0.8333, 0.2055], ["Ga", 0.0, 0.0, 0.2055], ["Ga", 0.1667, 0.3333, 0.2055], ["Ga", 0.3333, 0.6667, 0.2055], ["Ga", 0.3333, 0.1667, 0.2055], ["Ga", 0.5, 0.5, 0.2055], ["Ga", 0.6667, 0.8333, 0.2055], ["Ga", 0.5, 0.0, 0.2055], ["Ga", 0.6667, 0.3333, 0.2055], ["Ga", 0.8333, 0.6667, 0.2055], ["Ga", 0.8333, 0.1667, 0.2055], ["N", 0.1667, 0.6667, 0.2181], ["N", 0.3333, 1.0, 0.2181], ["N", 0.1667, 0.1667, 0.2181], ["N", 0.3333, 0.5, 0.2181], ["N", 0.5, 0.8333, 0.2181], ["N", 0.5, 0.3333, 0.2181], ["N", 0.6667, 0.6667, 0.2181], ["N", 0.8333, 1.0, 0.2181], ["N", 0.6667, 0.1667, 0.2181], ["N", 0.8333, 0.5, 0.2181], ["N", 0.0, 0.8333, 0.2181], ["N", 1.0, 0.3333, 0.2181], ["H", 0.3333, 1.0, 0.2383], ["H", 0.1667, 0.1667, 0.2383], ["H", 0.3333, 0.5, 0.2383], ["H", 0.5, 0.8333, 0.2383], ["H", 0.6667, 0.6667, 0.2383], ["H", 0.6667, 0.1667, 0.2383], ["H", 0.8333, 0.5, 0.2383], ["H", 0.0, 0.8333, 0.2383], ["H", 1.0, 0.3333, 0.2383], ["O", 0.3371, 0.7145, 0.9664], ["Nb", 0.285, 0.3773, 0.8798], ["O", 0.6627, 0.0419, 0.6955], ["O", 0.8057, 0.4474, 0.687], ["O", 0.3022, 0.1158, 0.6535], ["O", 0.1259, 0.6906, 0.7908], ["O", 0.8258, 0.1416, 0.5934], ["O", 0.1587, 0.6786, 0.9214], ["O", 0.1337, 0.1213, 0.9223], ["O", 0.6818, 0.1689, 0.9249], ["O", 0.7939, 0.8734, 0.6274], ["O", 0.4179, 0.4624, 0.8508], ["Nb", 0.0661, 0.4536, 0.8671], ["Nb", 0.3331, 0.8097, 0.9372], ["O", 0.8085, 0.2699, 0.7296], ["O", 0.9299, 0.5079, 0.8747], ["O", 0.829, 0.1677, 0.9628], ["O", 0.1627, 0.3205, 0.9641], ["Ga", 0.9737, 0.8207, 0.6108], ["Nb", 0.7578, 0.2403, 0.6949], ["O", 0.9114, 0.2587, 0.677], ["Nb", 0.0151, 0.613, 0.7617], ["O", 0.6109, 0.3808, 0.7458], ["Nb", 0.4652, 0.9759, 0.7023], ["O", 0.4583, 0.9816, 0.7358], ["O", 0.0896, 0.4521, 0.7695], ["Nb", 0.3962, 0.5189, 0.7663], ["Nb", 0.144, 0.9643, 0.6745], ["Ga", 0.8996, 0.0538, 0.6114], ["O", 0.239, 0.7824, 0.6375], ["O", 0.0178, 0.5471, 0.5905], ["O", 0.9797, 0.4869, 0.9634], ["Ga", 0.8561, 0.4814, 0.6102], ["O", 0.1217, 0.8269, 0.5892], ["O", 0.5162, 0.5063, 0.5918], ["O", 0.0856, 0.4794, 0.8312], ["O", 0.3875, 0.7731, 0.6936], ["O", 0.9721, 0.3457, 0.913], ["O", 0.4328, 0.2027, 0.8344], ["Nb", 0.244, 0.615, 0.7084], ["O", 0.977, 0.9665, 0.9657], ["O", 0.3106, 0.3485, 0.7446], ["O", 0.8369, 0.4907, 0.9237], ["O", 0.3145, 0.9676, 0.9354], ["Ga", 0.2061, 0.1471, 0.6246], ["O", 0.8197, 0.9849, 0.9198], ["O", 0.3495, 0.6068, 0.7379], ["O", 0.3454, 0.185, 0.5948], ["O", 0.6182, 0.3916, 0.8664], ["O", 0.6132, 0.8107, 0.5864], ["Nb", 0.0011, 0.6644, 0.9405], ["Ga", 0.1733, 0.5566, 0.8005], ["O", 0.6514, 0.4656, 0.8057], ["Nb", 0.8612, 0.3295, 0.9388], ["O", 0.0032, 0.9956, 0.5908], ["O", 0.809, 0.7026, 0.5897], ["Nb", 0.9403, 0.2721, 0.7566], ["Nb", 0.9464, 0.5826, 0.6667], ["O", 0.5862, 0.5998, 0.7662], ["O", 0.4057, 0.9191, 0.5897], ["O", 0.0791, 0.9548, 0.636], ["O", 0.5249, 0.3288, 0.9223], ["Nb", 0.246, 0.7646, 0.6037], ["O", 0.113, 0.0829, 0.6957], ["Nb", 0.777, 0.5455, 0.8809], ["Nb", 0.4782, 0.3807, 0.8235], ["O", 0.3565, 0.1955, 0.9605], ["Ga", 0.2654, 0.2812, 0.9423], ["Ga", 0.465, 0.2651, 0.6687], ["O", 0.4945, 0.6393, 0.6318], ["Nb", 0.7079, 0.5066, 0.7684], ["Nb", 0.9757, 0.9652, 0.9301], ["O", 0.9097, 0.4193, 0.6393], ["O", 0.9969, 0.7691, 0.678], ["O", 0.3731, 0.3099, 0.6938], ["O", 0.5295, 0.5136, 0.9641], ["O", 0.8677, 0.1561, 0.782], ["O", 0.5855, 0.3643, 0.6424], ["O", 0.3512, 0.6019, 0.7939], ["O", 0.2409, 0.5571, 0.8788], ["O", 0.0919, 0.2931, 0.8704], ["Nb", 0.4903, 0.1505, 0.9334], ["O", 0.523, 0.0163, 0.9623], ["O", 0.3023, 0.2217, 0.8786], ["Nb", 0.6521, 0.7165, 0.6104], ["O", 0.8214, 0.6864, 0.8611], ["O", 0.1171, 0.7784, 0.9669], ["O", 0.689, 0.5989, 0.9113], ["O", 0.372, 0.3722, 0.7956], ["O", 0.1009, 0.584, 0.6799], ["O", 0.4663, 0.1067, 0.8972], ["O", 0.9811, 0.8001, 0.92], ["Nb", 0.3116, 0.4834, 0.6165], ["O", 0.5523, 0.1837, 0.688], ["O", 0.3375, 0.3414, 0.631], ["O", 0.0373, 0.1811, 0.6335], ["O", 0.6843, 0.3752, 0.5925], ["O", 0.1854, 0.4753, 0.6403], ["O", 0.6678, 0.8703, 0.9659], ["O", 0.1988, 0.3583, 0.5898], ["O", 0.5071, 0.8637, 0.9206], ["O", 0.3126, 0.6379, 0.5909], ["O", 0.9034, 0.6444, 0.631], ["Ga", 0.0082, 0.3245, 0.6458], ["O", 0.8877, 0.6762, 0.7571], ["Nb", 0.216, 0.2778, 0.7128], ["Nb", 0.6527, 0.4958, 0.9419], ["Nb", 0.6758, 0.9892, 0.9403], ["O", 0.6647, 0.3289, 0.962], ["O", 0.0387, 0.2143, 0.7347], ["O", 0.8257, 0.6348, 0.9635], ["O", 0.1221, 0.6473, 0.7301], ["Ga", 0.4607, 0.214, 0.8708], ["O", 0.8546, 0.4436, 0.7713], ["Ga", 0.5079, 0.3445, 0.6101], ["O", 0.3259, 0.4129, 0.9156], ["O", 0.2788, 0.95, 0.693], ["O", 0.206, 0.43, 0.6984]]}, "structure_after_r2scan": {"lattice_angstrom": [[9.567, 5.524, 0.0], [-9.567, 5.524, 0.0], [0.0, 0.0, 50.562]], "sites_fractional": [["Ga", 0.9985, 0.5003, 0.5548], ["Ga", 0.1614, 0.8316, 0.5535], ["Ga", 0.9999, 0.9992, 0.5544], ["Ga", 0.1678, 0.3375, 0.5543], ["Ga", 0.3334, 0.6654, 0.5543], ["Ga", 0.3311, 0.1676, 0.5577], ["Ga", 0.5014, 0.5002, 0.5547], ["Ga", 0.6634, 0.8345, 0.5509], ["Ga", 0.4976, 0.0006, 0.5554], ["Ga", 0.6698, 0.3375, 0.556], ["Ga", 0.8294, 0.6681, 0.5543], ["Ga", 0.8349, 0.1641, 0.5576], ["N", 0.1678, 0.6677, 0.542], ["N", 0.33, 0.002, 0.543], ["N", 0.1673, 0.1683, 0.543], ["N", 0.3373, 0.5032, 0.5416], ["N", 0.4956, 0.8352, 0.5412], ["N", 0.499, 0.3312, 0.5433], ["N", 0.6642, 0.6661, 0.541], ["N", 0.834, 0.9999, 0.5418], ["N", 0.6675, 0.1676, 0.5442], ["N", 0.8315, 0.5029, 0.5419], ["N", 0.9974, 0.8322, 0.5416], ["N", 0.9981, 0.3318, 0.5426], ["Ga", 0.1668, 0.6665, 0.5036], ["Ga", 0.3332, 0.0011, 0.5042], ["Ga", 0.1676, 0.1672, 0.5042], ["Ga", 0.3343, 0.5007, 0.5034], ["Ga", 0.4984, 0.8336, 0.5031], ["Ga", 0.4997, 0.3325, 0.5043], ["Ga", 0.6663, 0.6658, 0.503], ["Ga", 0.8344, 0.0013, 0.5034], ["Ga", 0.6674, 0.167, 0.5047], ["Ga", 0.8329, 0.5003, 0.5037], ["Ga", 0.9994, 0.833, 0.5033], ["Ga", 0.9993, 0.3327, 0.5041], ["N", 0.0, 0.5, 0.4909], ["N", 0.1667, 0.8333, 0.4909], ["N", 0.0, 0.0, 0.4909], ["N", 0.1667, 0.3333, 0.4909], ["N", 0.3333, 0.6667, 0.4909], ["N", 0.3333, 0.1667, 0.4909], ["N", 0.5, 0.5, 0.4909], ["N", 0.6667, 0.8333, 0.4909], ["N", 0.5, 0.0, 0.4909], ["N", 0.6667, 0.3333, 0.4909], ["N", 0.8333, 0.6667, 0.4909], ["N", 0.8333, 0.1667, 0.4909], ["Ga", 0.0, 0.5, 0.4522], ["Ga", 0.1667, 0.8333, 0.4522], ["Ga", 0.0, 0.0, 0.4522], ["Ga", 0.1667, 0.3333, 0.4522], ["Ga", 0.3333, 0.6667, 0.4522], ["Ga", 0.3333, 0.1667, 0.4522], ["Ga", 0.5, 0.5, 0.4522], ["Ga", 0.6667, 0.8333, 0.4522], ["Ga", 0.5, 0.0, 0.4522], ["Ga", 0.6667, 0.3333, 0.4522], ["Ga", 0.8333, 0.6667, 0.4522], ["Ga", 0.8333, 0.1667, 0.4522], ["N", 0.1667, 0.6667, 0.4395], ["N", 0.3333, 1.0, 0.4395], ["N", 0.1667, 0.1667, 0.4395], ["N", 0.3333, 0.5, 0.4395], ["N", 0.5, 0.8333, 0.4395], ["N", 0.5, 0.3333, 0.4395], ["N", 0.6667, 0.6667, 0.4395], ["N", 0.8333, 1.0, 0.4395], ["N", 0.6667, 0.1667, 0.4395], ["N", 0.8333, 0.5, 0.4395], ["N", 0.0, 0.8333, 0.4395], ["N", 1.0, 0.3333, 0.4395], ["Ga", 0.1667, 0.6667, 0.4008], ["Ga", 0.3333, 1.0, 0.4008], ["Ga", 0.1667, 0.1667, 0.4008], ["Ga", 0.3333, 0.5, 0.4008], ["Ga", 0.5, 0.8333, 0.4008], ["Ga", 0.5, 0.3333, 0.4008], ["Ga", 0.6667, 0.6667, 0.4008], ["Ga", 0.8333, 1.0, 0.4008], ["Ga", 0.6667, 0.1667, 0.4008], ["Ga", 0.8333, 0.5, 0.4008], ["Ga", 0.0, 0.8333, 0.4008], ["Ga", 1.0, 0.3333, 0.4008], ["N", 0.0, 0.5, 0.3882], ["N", 0.1667, 0.8333, 0.3882], ["N", 0.0, 0.0, 0.3882], ["N", 0.1667, 0.3333, 0.3882], ["N", 0.3333, 0.6667, 0.3882], ["N", 0.3333, 0.1667, 0.3882], ["N", 0.5, 0.5, 0.3882], ["N", 0.6667, 0.8333, 0.3882], ["N", 0.5, 0.0, 0.3882], ["N", 0.6667, 0.3333, 0.3882], ["N", 0.8333, 0.6667, 0.3882], ["N", 0.8333, 0.1667, 0.3882], ["Ga", 0.0, 0.5, 0.3494], ["Ga", 0.1667, 0.8333, 0.3494], ["Ga", 0.0, 0.0, 0.3494], ["Ga", 0.1667, 0.3333, 0.3494], ["Ga", 0.3333, 0.6667, 0.3494], ["Ga", 0.3333, 0.1667, 0.3494], ["Ga", 0.5, 0.5, 0.3494], ["Ga", 0.6667, 0.8333, 0.3494], ["Ga", 0.5, 0.0, 0.3494], ["Ga", 0.6667, 0.3333, 0.3494], ["Ga", 0.8333, 0.6667, 0.3494], ["Ga", 0.8333, 0.1667, 0.3494], ["N", 0.1667, 0.6667, 0.3368], ["N", 0.3333, 1.0, 0.3368], ["N", 0.1667, 0.1667, 0.3368], ["N", 0.3333, 0.5, 0.3368], ["N", 0.5, 0.8333, 0.3368], ["N", 0.5, 0.3333, 0.3368], ["N", 0.6667, 0.6667, 0.3368], ["N", 0.8333, 1.0, 0.3368], ["N", 0.6667, 0.1667, 0.3368], ["N", 0.8333, 0.5, 0.3368], ["N", 0.0, 0.8333, 0.3368], ["N", 1.0, 0.3333, 0.3368], ["H", 0.3333, 1.0, 0.3166], ["H", 0.1667, 0.1667, 0.3166], ["H", 0.3333, 0.5, 0.3166], ["H", 0.5, 0.8333, 0.3166], ["H", 0.6667, 0.6667, 0.3166], ["H", 0.6667, 0.1667, 0.3166], ["H", 0.8333, 0.5, 0.3166], ["H", 0.0, 0.8333, 0.3166], ["H", 1.0, 0.3333, 0.3166], ["Ga", 0.9998, 0.4977, 0.0007], ["Ga", 0.164, 0.8282, 0.0017], ["Ga", 0.0005, 0.9986, 0.0016], ["Ga", 0.1683, 0.3321, 0.9993], ["Ga", 0.3344, 0.6683, 0.0014], ["Ga", 0.3356, 0.1687, 0.9975], ["Ga", 0.5021, 0.5011, 0.0002], ["Ga", 0.6676, 0.8355, 0.0017], ["Ga", 0.5028, 1.0, 0.9994], ["Ga", 0.6672, 0.332, 0.9993], ["Ga", 0.8336, 0.6643, 0.0002], ["Ga", 0.8356, 0.1664, 0.0002], ["N", 0.1652, 0.6626, 0.0137], ["N", 0.3335, 0.9996, 0.0109], ["N", 0.1695, 0.1644, 0.0123], ["N", 0.3358, 0.5014, 0.0123], ["N", 0.5011, 0.8354, 0.0136], ["N", 0.5009, 0.3328, 0.0123], ["N", 0.6693, 0.6689, 0.0126], ["N", 0.8357, 0.0017, 0.0133], ["N", 0.668, 0.1666, 0.0125], ["N", 0.8329, 0.4977, 0.013], ["N", 0.9986, 0.8306, 0.0132], ["N", 0.0016, 0.3323, 0.0126], ["Ga", 0.1661, 0.6656, 0.0519], ["Ga", 0.3339, 0.001, 0.0506], ["Ga", 0.1679, 0.1667, 0.051], ["Ga", 0.3336, 0.5, 0.0511], ["Ga", 0.5001, 0.8341, 0.0517], ["Ga", 0.5001, 0.3329, 0.0509], ["Ga", 0.6671, 0.6668, 0.0514], ["Ga", 0.8338, 0.0008, 0.0517], ["Ga", 0.6669, 0.167, 0.0511], ["Ga", 0.833, 0.4993, 0.0513], ["Ga", 0.9993, 0.8326, 0.0517], ["Ga", 0.0004, 0.3332, 0.0512], ["N", 0.0, 0.5, 0.064], ["N", 0.1667, 0.8333, 0.064], ["N", 0.0, 0.0, 0.064], ["N", 0.1667, 0.3333, 0.064], ["N", 0.3333, 0.6667, 0.064], ["N", 0.3333, 0.1667, 0.064], ["N", 0.5, 0.5, 0.064], ["N", 0.6667, 0.8333, 0.064], ["N", 0.5, 0.0, 0.064], ["N", 0.6667, 0.3333, 0.064], ["N", 0.8333, 0.6667, 0.064], ["N", 0.8333, 0.1667, 0.064], ["Ga", 0.0, 0.5, 0.1027], ["Ga", 0.1667, 0.8333, 0.1027], ["Ga", 0.0, 0.0, 0.1027], ["Ga", 0.1667, 0.3333, 0.1027], ["Ga", 0.3333, 0.6667, 0.1027], ["Ga", 0.3333, 0.1667, 0.1027], ["Ga", 0.5, 0.5, 0.1027], ["Ga", 0.6667, 0.8333, 0.1027], ["Ga", 0.5, 0.0, 0.1027], ["Ga", 0.6667, 0.3333, 0.1027], ["Ga", 0.8333, 0.6667, 0.1027], ["Ga", 0.8333, 0.1667, 0.1027], ["N", 0.1667, 0.6667, 0.1154], ["N", 0.3333, 1.0, 0.1154], ["N", 0.1667, 0.1667, 0.1154], ["N", 0.3333, 0.5, 0.1154], ["N", 0.5, 0.8333, 0.1154], ["N", 0.5, 0.3333, 0.1154], ["N", 0.6667, 0.6667, 0.1154], ["N", 0.8333, 1.0, 0.1154], ["N", 0.6667, 0.1667, 0.1154], ["N", 0.8333, 0.5, 0.1154], ["N", 0.0, 0.8333, 0.1154], ["N", 1.0, 0.3333, 0.1154], ["Ga", 0.1667, 0.6667, 0.1541], ["Ga", 0.3333, 1.0, 0.1541], ["Ga", 0.1667, 0.1667, 0.1541], ["Ga", 0.3333, 0.5, 0.1541], ["Ga", 0.5, 0.8333, 0.1541], ["Ga", 0.5, 0.3333, 0.1541], ["Ga", 0.6667, 0.6667, 0.1541], ["Ga", 0.8333, 1.0, 0.1541], ["Ga", 0.6667, 0.1667, 0.1541], ["Ga", 0.8333, 0.5, 0.1541], ["Ga", 0.0, 0.8333, 0.1541], ["Ga", 1.0, 0.3333, 0.1541], ["N", 0.0, 0.5, 0.1668], ["N", 0.1667, 0.8333, 0.1668], ["N", 0.0, 0.0, 0.1668], ["N", 0.1667, 0.3333, 0.1668], ["N", 0.3333, 0.6667, 0.1668], ["N", 0.3333, 0.1667, 0.1668], ["N", 0.5, 0.5, 0.1668], ["N", 0.6667, 0.8333, 0.1668], ["N", 0.5, 0.0, 0.1668], ["N", 0.6667, 0.3333, 0.1668], ["N", 0.8333, 0.6667, 0.1668], ["N", 0.8333, 0.1667, 0.1668], ["Ga", 0.0, 0.5, 0.2055], ["Ga", 0.1667, 0.8333, 0.2055], ["Ga", 0.0, 0.0, 0.2055], ["Ga", 0.1667, 0.3333, 0.2055], ["Ga", 0.3333, 0.6667, 0.2055], ["Ga", 0.3333, 0.1667, 0.2055], ["Ga", 0.5, 0.5, 0.2055], ["Ga", 0.6667, 0.8333, 0.2055], ["Ga", 0.5, 0.0, 0.2055], ["Ga", 0.6667, 0.3333, 0.2055], ["Ga", 0.8333, 0.6667, 0.2055], ["Ga", 0.8333, 0.1667, 0.2055], ["N", 0.1667, 0.6667, 0.2181], ["N", 0.3333, 1.0, 0.2181], ["N", 0.1667, 0.1667, 0.2181], ["N", 0.3333, 0.5, 0.2181], ["N", 0.5, 0.8333, 0.2181], ["N", 0.5, 0.3333, 0.2181], ["N", 0.6667, 0.6667, 0.2181], ["N", 0.8333, 1.0, 0.2181], ["N", 0.6667, 0.1667, 0.2181], ["N", 0.8333, 0.5, 0.2181], ["N", 0.0, 0.8333, 0.2181], ["N", 1.0, 0.3333, 0.2181], ["H", 0.3333, 1.0, 0.2383], ["H", 0.1667, 0.1667, 0.2383], ["H", 0.3333, 0.5, 0.2383], ["H", 0.5, 0.8333, 0.2383], ["H", 0.6667, 0.6667, 0.2383], ["H", 0.6667, 0.1667, 0.2383], ["H", 0.8333, 0.5, 0.2383], ["H", 0.0, 0.8333, 0.2383], ["H", 1.0, 0.3333, 0.2383], ["O", 0.3376, 0.708, 0.9662], ["Nb", 0.2879, 0.3679, 0.88], ["O", 0.6731, 0.0393, 0.6934], ["O", 0.8156, 0.4463, 0.6883], ["O", 0.3119, 0.1197, 0.6537], ["O", 0.1302, 0.6787, 0.7925], ["O", 0.8361, 0.1375, 0.5929], ["O", 0.1579, 0.6773, 0.9215], ["O", 0.1333, 0.1221, 0.9229], ["O", 0.6832, 0.1658, 0.9252], ["O", 0.8013, 0.8738, 0.6284], ["O", 0.4163, 0.4483, 0.851], ["Nb", 0.0657, 0.4402, 0.8686], ["Nb", 0.3293, 0.8075, 0.938], ["O", 0.8132, 0.2619, 0.7294], ["O", 0.9298, 0.4983, 0.8751], ["O", 0.8289, 0.165, 0.9631], ["O", 0.1667, 0.3223, 0.9642], ["Ga", 0.9876, 0.8136, 0.6111], ["Nb", 0.7694, 0.2385, 0.6943], ["O", 0.9269, 0.2571, 0.6777], ["Nb", 0.0194, 0.5984, 0.7634], ["O", 0.6194, 0.3723, 0.745], ["Nb", 0.478, 0.974, 0.7016], ["O", 0.4784, 0.987, 0.735], ["O", 0.0949, 0.4402, 0.7717], ["Nb", 0.3997, 0.5108, 0.7666], ["Nb", 0.1552, 0.9633, 0.6746], ["Ga", 0.9076, 0.0489, 0.6113], ["O", 0.3074, 0.8308, 0.6405], ["O", 0.9939, 0.5127, 0.5896], ["O", 0.9814, 0.4853, 0.9636], ["Ga", 0.8494, 0.4667, 0.6112], ["O", 0.1456, 0.8222, 0.5912], ["O", 0.5195, 0.5089, 0.5918], ["O", 0.0891, 0.4679, 0.8329], ["O", 0.3959, 0.7683, 0.6952], ["O", 0.9719, 0.3418, 0.9132], ["O", 0.4273, 0.1887, 0.8343], ["Nb", 0.2501, 0.6087, 0.7089], ["O", 0.9743, 0.9639, 0.9655], ["O", 0.3178, 0.3425, 0.7447], ["O", 0.8395, 0.489, 0.9238], ["O", 0.3124, 0.9672, 0.9349], ["Ga", 0.2126, 0.1487, 0.6255], ["O", 0.8181, 0.983, 0.9198], ["O", 0.3542, 0.6001, 0.7389], ["O", 0.3449, 0.1859, 0.5949], ["O", 0.6179, 0.3797, 0.8665], ["O", 0.6259, 0.8118, 0.5868], ["Nb", 0.0001, 0.6628, 0.9405], ["Ga", 0.1794, 0.5458, 0.8023], ["O", 0.651, 0.4463, 0.806], ["Nb", 0.8621, 0.3271, 0.9392], ["O", 0.0089, 0.9873, 0.5908], ["O", 0.8172, 0.6993, 0.5906], ["Nb", 0.944, 0.2652, 0.7566], ["Nb", 0.9534, 0.5792, 0.6674], ["O", 0.5891, 0.5857, 0.7667], ["O", 0.4595, 0.9715, 0.5914], ["O", 0.0914, 0.9515, 0.6359], ["O", 0.5272, 0.3255, 0.9223], ["Nb", 0.3073, 0.8184, 0.6065], ["O", 0.1209, 0.0803, 0.6956], ["Nb", 0.7772, 0.534, 0.8805], ["Nb", 0.4773, 0.3674, 0.823], ["O", 0.3573, 0.1937, 0.9607], ["Ga", 0.2699, 0.2832, 0.9425], ["Ga", 0.4767, 0.2658, 0.6691], ["O", 0.5003, 0.6438, 0.6316], ["Nb", 0.7109, 0.4935, 0.7686], ["Nb", 0.976, 0.9651, 0.9299], ["O", 0.9062, 0.4079, 0.6406], ["O", 0.0087, 0.768, 0.6778], ["O", 0.3827, 0.3081, 0.6942], ["O", 0.5309, 0.5122, 0.964], ["O", 0.8681, 0.1385, 0.7801], ["O", 0.5913, 0.3706, 0.6423], ["O", 0.3567, 0.5907, 0.7953], ["O", 0.2404, 0.545, 0.8801], ["O", 0.0937, 0.2809, 0.8713], ["Nb", 0.4894, 0.1458, 0.9331], ["O", 0.5181, 0.0112, 0.9624], ["O", 0.3019, 0.2096, 0.8798], ["Nb", 0.6621, 0.7176, 0.6112], ["O", 0.819, 0.6711, 0.86], ["O", 0.1258, 0.7789, 0.9662], ["O", 0.6922, 0.5947, 0.9113], ["O", 0.3697, 0.3567, 0.7956], ["O", 0.1119, 0.5854, 0.6796], ["O", 0.4709, 0.102, 0.8973], ["O", 0.9828, 0.7995, 0.9203], ["Nb", 0.3183, 0.4904, 0.6167], ["O", 0.5646, 0.1831, 0.687], ["O", 0.3414, 0.346, 0.6306], ["O", 0.0473, 0.1799, 0.6327], ["O", 0.6773, 0.3677, 0.5926], ["O", 0.1881, 0.477, 0.6399], ["O", 0.6663, 0.8676, 0.9659], ["O", 0.2066, 0.3765, 0.5891], ["O", 0.5036, 0.8625, 0.9211], ["O", 0.3258, 0.6638, 0.5921], ["O", 0.9158, 0.6395, 0.6312], ["Ga", 0.0149, 0.3224, 0.6458], ["O", 0.8918, 0.661, 0.7581], ["Nb", 0.2242, 0.2737, 0.7127], ["Nb", 0.6531, 0.4925, 0.9417], ["Nb", 0.6736, 0.9855, 0.94], ["O", 0.67, 0.3301, 0.9622], ["O", 0.0471, 0.2163, 0.7342], ["O", 0.8286, 0.6349, 0.9636], ["O", 0.1204, 0.6275, 0.7313], ["Ga", 0.4584, 0.2031, 0.8702], ["O", 0.8576, 0.4279, 0.7723], ["Ga", 0.5086, 0.3456, 0.6103], ["O", 0.3352, 0.4108, 0.9156], ["O", 0.2913, 0.9523, 0.6931], ["O", 0.2198, 0.4295, 0.698]]}, "definitions": "The barrier for holes is the channel's valence edge less the insulator's, and that for electrons is the insulator's conduction edge less the channel's. By our own rule, the glass's valence edge passes over one filled level for every 20 anions, which in oxides usually puts it 0.2 to 0.7 eV under the highest, and with nitrogen can put it further. Its conduction edge passes over up to as many empty levels that are spread over fewer than ten atoms.", "run_times": ["r²SCAN and HSE06 on the channel's crystal (4 atoms): 11 s on 16 vCPUs (Intel Xeon).", "melt, quench and vibrations of the glass with PET-MAD, 6 runs (96 atoms): 2,056 to 3,158 s each on 4 vCPUs (AMD EPYC).", "r²SCAN relaxation of the glass in the DFT code, 6 runs (96 atoms): 209 to 588 s each on 16 vCPUs (AMD EPYC, Intel Xeon).", "levels of the glass in the DFT code, once with HSE06 and twice with dielectric-dependent PBE0, 6 runs (96 atoms): 271 to 577 s each on 16 vCPUs (AMD EPYC, Intel Xeon).", "melt and quench of the insulator on the channel with PET-MAD, 10 runs (286 atoms): 802 to 1,728 s each on 16 vCPUs (AMD EPYC, Intel Xeon).", "r²SCAN relaxation of the stack in the DFT code, 10 runs (376 atoms): 570 to 1,506 s each on 16 vCPUs (Intel Xeon)."]}